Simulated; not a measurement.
{"formula": "Y2CrZnC", "space_group": "P4/mmm", "property": "Bader charges", "method": {"name": "r²SCAN, with Bader's analysis of the density", "program": "our DFT code", "known_error": "In our tests on over 100 crystals, our DFT code's and VASP's mean charges of an element differed by 0.01 e in the median, and by about 0.3 e at most, in perchlorates, where our DFT code's match a calculation with all the electrons."}, "notes": ["A Bader charge is not an oxidation state: in a salt it's usually smaller, and in an alloy it also counts how the atoms share the space.", "Our own script averages the atoms' charges, and gives any maximum of the density on a bond between two like atoms of a non-metal or metalloid to those atoms.", "Electrons between the atoms, as in an electride, count as an atom's unless the density has a maximum there.", "The remaining notes are on the crystal's structure and ground state.", "r²SCAN puts the magnetic metals Cr, Fe and Co too low in energy beside many of their compounds, so one that has been made can seem unstable, most of all where that element is among its competing phases.", "r²SCAN can give a metal moments that are too large, or that the real one lacks, and can choose the wrong order."], "values": {"mean_charges_e": {"Y": 1.63, "Cr": 0.25, "Zn": -1.44, "C": -2.07}, "mean_basin_volumes_Å3": {"Y": 16.4, "Cr": 18.5, "Zn": 29.6, "C": 16.0}}, "structure": {"cell": {"a": 4.991, "c": 3.889}, "sites": [["Y", "2e", 0, 0.5, 0.5], ["Cr", "1a", 0, 0, 0], ["Zn", "1c", 0.5, 0.5, 0], ["C", "1b", 0, 0, 0.5]], "relaxed_in": "r²SCAN", "starting_structure": "a calculated one from the Alexandria database"}, "ground_state": {"method": "r²SCAN", "program": "our DFT code", "energy_above_hull_meV_per_atom": 18, "magnetic_order": "ferromagnetic"}, "run_times": {"this_property": ["Our DFT code, r²SCAN single point with Bader charges (5 atoms, 882 k-points, spin-polarised): 40 s on 4 vCPUs (AMD EPYC)."]}}